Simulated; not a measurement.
{"step": "SiH3N(CH3)2* → SiH2N(CH3)2* + H*", "covered_by": "Cl*, 10 in the cell, or 9.0 a nm²", "face": "CoSi₂(111)", "about": "Part of a network of reactions for the thermal atomic layer deposition of CoSi2 on itself. The slab was cut from the crystal at rev-vdW-DF2's lattice (a = 5.349 Å), and is 10.7 Å thick, with its lowest 50% of atoms held and Si outermost. In rev-vdW-DF2 it had the lowest surface energy of 18 endings of 9 low-index faces that aren't polar, each in its smallest cell, at chemical potentials midway between those of the film's equilibria with its two neighbouring solids. In rev-vdW-DF2's tests of this slab with Cl, CO and an adatom, a finer k-mesh than the energies' moved an energy of adsorption by up to 0.02 eV (1.6%), a wider cell (where the site was the same) by 0.01 eV (1.2%), and more held layers by 0.09 eV (7.5%), where the percentages are of those energies' mean size.", "method": "Plane-wave PAW DFT in our DFT code. rev-vdW-DF2 made the structures and vibrations, from starts that learned potentials proposed, and r²SCAN+rVV10, optB88-vdW and RPBE are single points on those structures. optB88-vdW is close kin to rev-vdW-DF2, so their agreement shows little. RPBE has no dispersion, so it binds large fragments too weakly, to the slab and to each other. A star marks what is adsorbed. Energies are electronic, with no zero-point energy unless they say so. PET-MAD ran with D3 dispersion. The slab is Co36Si72, with its lowest 54 atoms held, in a cell of 1.12 nm² by 30 Å, with a dipole correction. Its k-mesh is 2×2 shifted for structures and 3×3 shifted for energies, which are extrapolated from a Gaussian smearing of 0.2 eV. Each energy had a search for lower electronic states. rev-vdW-DF2's also tested for a magnet, and the other methods have spin only where it found one. In a bond or a structure the slab's atoms are marked (s) and the layer's (l), and z is from the slab's highest atom under the layer alone. Atoms count as bonded within 1.22 times the sum of their covalent radii plus 0.1 Å, and hollows of different stacking aren't told apart. Wavenumbers are with the slab held still, so by the reduced mass the stretch of a bond to one of its atoms is too low, by up to about half where that atom is much the lighter. The layer is held still too, so the stretch of a heavy atom's bond to one of its light atoms can be several times too low. The layer's copies are spectators, and whatever the equation names is added to them. Every structure has that same count, which stay whole on the slab but are arranged anew, and its energy is taken against the layer alone, as its own search arranged it, which needn't be the lowest way. What is added can squeeze the spectators into the rest of a small cell, which can cost more than on a wide face at this coverage. Only a metal atom that is added, bare or in a complex, may bond to spectators, and not if one of its ligands is their like. Any other bond to one counts as another species, and so as another step. Whether such a layer would form, or last at a process's temperature, isn't tested here. Each reactant and product is at its lowest found, in a cell of its own with the whole layer. But SiH3N(CH3)2* was sought by landing the free molecule, so a lower form may lie behind a barrier. A path may pass through such a form, and the values still count from the given one.", "the_layer_alone_in_rev-vdW-DF2": {"copies_by_their_bonds": {"Cl to 1 Si": 9, "Cl to 1 Co and 1 Si": 1}, "it_rebuilds_the_face": "It moves atoms of the slab by up to about 1.5 Å."}, "search": "The learned potential PET-MAD began 18 scans and 40 guesses with the bonds half made, tried tops in 112 further arrangements of the spectators, and refined the lowest. A further search put DFT's top on the clean face among the spectators. DFT tried only the lowest few paths, and a lower one may exist. Moves between sites, of the spectators too, are taken to be faster than the step.", "known_errors": ["Against 15 barriers of small molecules on Ru, Rh, Ir and NiAl, derived from measurements (three are those of functionals that match molecular beams, one of them RPBE), the mean absolute error was 0.41 eV (46% of the mean size) in rev-vdW-DF2, 0.50 (55%) in r²SCAN+rVV10, 0.35 (39%) in optB88-vdW and 0.16 (18%) in RPBE. On average rev-vdW-DF2 put the 7 from the gas 0.56 eV (77%) too low, the 5 splittings on the surface 0.29 eV (31%) too low and the 3 recombinations 0.28 eV (22%) too high. In rev-vdW-DF2, 29 differences between them of over 0.2 eV (0.87 on average) were 58% off, and 86% had the right sign. So rev-vdW-DF2 missed our pass mark (0.2 eV and 25%, with differences under 50% off and 85% right in sign). RPBE met it. Trends between faces are barely tested. No measured case had a halogen, a precursor or a large ligand, or was on Mo or a silicide.", "That check is of clean faces. Among spectators only two values were checked, water's binding among O on Ru and CO's barrier to burning among O on Rh (with 0.44 of a layer, against the measured 0.5), and the mean absolute error was 0.18 eV (20% of the mean size) in rev-vdW-DF2, 0.33 (37%) in r²SCAN+rVV10, 0.18 (21%) in optB88-vdW and 0.27 (30%) in RPBE. These are too few for a pass.", "A lower arrangement may exist. A fragment that is no step's reactant has seldom had such a start.", "Of 161 random states and tops on covered faces, a search twice as long from another seed found one lower by over 0.1 eV for 29 (18%), by 1.12 eV at most, and only a higher one for 25. It found one for 1 of the 2 that had none.", "In 14 random cases with no spin in the narrower cells, VASP's r²SCAN+rVV10 gave the saddles' heights over their two ends within 0.008 eV of this program's on average (1.0% of their mean size), and 0.04 eV at worst."], "outcome": "The top is a saddle that was converged on DFT's forces, with a negative curvature along its mode. DFT relaxations from its two sides gave the structures before and after it. Those could stop at 0.05 eV/Å, so either may be a shelf and no true minimum.", "top_above_the_reactants_eV": {"covered": {"rev-vdW-DF2": 1.22, "r²SCAN+rVV10": 1.56, "optB88-vdW": 1.08, "RPBE": 1.95, "range": "0.87 eV, 60% of their mean size (0.48 eV without RPBE)"}, "clean": {"rev-vdW-DF2": 0.42, "r²SCAN+rVV10": 0.33, "optB88-vdW": 0.49, "RPBE": 0.5}}, "top_above_the_free_molecule_eV": {"covered": {"rev-vdW-DF2": 0.81, "r²SCAN+rVV10": 1.14, "optB88-vdW": 0.53, "RPBE": 2.09, "range": "1.56 eV, 137% of their mean size (0.61 eV without RPBE)", "signs": "agree"}, "clean": {"rev-vdW-DF2": -0.58, "r²SCAN+rVV10": -0.82, "optB88-vdW": -0.54, "RPBE": 0.57}}, "rise_of_the_top_from_the_clean_face_eV": {"rev-vdW-DF2": 1.39, "r²SCAN+rVV10": 1.96, "optB88-vdW": 1.07, "RPBE": 1.52, "range": "0.89 eV, 60% of their mean size (0.89 eV without RPBE)", "signs": "agree"}, "rates": {"about": "By transition-state theory, at kT/h over the highest in free energy of the top and the two sides, with no tunnelling, diffusion or count of equivalent paths. Where two fragments meet, a constant is per site, and is to be multiplied by both coverages. The adsorbate's atoms vibrate harmonically on a rigid slab, with imaginary modes and those under 50 cm⁻¹ raised to that, which understates the entropy of what is loosely bound. They leave out the layer's own vibrations and the entropy of its arrangements. The products apart have no energy here, so no rise to them is counted.", "°C": [200, 300, 400], "forward": {"rev-vdW-DF2_zero_point_change_to_the_top_eV": -0.05, "rev-vdW-DF2_prefactor_over_the_top_at_300_°C_per_s": "2.4e+11", "log10_rate_constant_per_s": {"rev-vdW-DF2": [-1.1, 1.1, 2.6], "r²SCAN+rVV10": [-4.7, -1.9, 0.1], "optB88-vdW": [0.5, 2.4, 3.7], "RPBE": [-8.9, -5.3, -2.8], "range": [9.4, 7.7, 6.5], "range_without_RPBE": [5.2, 4.3, 3.6]}}, "from_the_gas": {"about": "Of an ideal gas that is trapped at every collision, and then either leaves or takes this step, on 15 sites a nm². It assumes a free way to where the path begins, which may be a ready hole in the layer, so the real chance may be orders of magnitude lower.", "collisions_per_site_and_s_at_10_Pa": [9300.0, 8500.0, 7800.0], "log10_chance_per_collision_if_the_way_in_is_free": {"rev-vdW-DF2": [-13.3, -11.7, -10.5], "r²SCAN+rVV10": [-16.8, -14.6, -13.0], "optB88-vdW": [-10.3, -9.2, -8.4], "RPBE": [-26.9, -22.9, -20.1], "range": [16.6, 13.7, 11.7], "range_without_RPBE": [6.5, 5.4, 4.6]}}}, "in_rev-vdW-DF2": {"apart": {"SiH3N(CH3)2*": "it lies clear of the slab", "H*": "H to 1 Co and 1 Si"}, "along_the_path": {"before": {"eV_against_the_top_on_the_structures_mesh": -0.63, "parting_Si10–H11_Å": 1.66, "bonded": "H to 1 Si"}, "top": {"eV_against_the_top_on_the_structures_mesh": 0.0, "parting_Si10–H11_Å": 2.05, "bonded": "Si to 1 Si; H to 1 Si"}, "after": {"eV_against_the_top_on_the_structures_mesh": -0.51, "parting_Si10–H11_Å": 2.79, "bonded": "Si to 1 Si; H to 1 Co and 1 Si"}}, "at_the_top": {"bonds_to_the_slab_Å": {"Si10–Si(s)": [2.81], "H11–Si(s)": [1.69]}, "own_bonds_Å": {"C1–N5": 1.46, "N5–C6": 1.46, "N5–Si10": 1.7, "Si10–H12": 1.48, "Si10–H13": 1.48}, "bader_charge_e": 0.1, "bader_charges_e": {"C1": 0.34, "N5": -1.45, "C6": 0.34, "Si10": 2.42}, "work_function_eV": {"the_layer_alone": 5.88, "with_it": 4.75}, "wavenumbers_cm-1": "665i 52 58 87 113 139 153 197 258 294 319 382 442 620 672 691 738 823 994 1045 1076 1127 1161 1274 1287 1398 1421 1424 1435 1444 1469 2181 2252 2914 2920 2962 2968 3041 3058", "to_the_nearest_spectators_Å": ["H12–Cl(l) 2.56", "H3–Cl(l) 2.59", "H13–Cl(l) 2.85"], "structure_Å": "C1 0.00 0.00 4.07; H2 0.55 0.93 3.85; H3 -1.00 0.07 3.62; H4 -0.10 -0.10 5.16; N5 0.71 -1.16 3.55; C6 1.99 -1.40 4.21; H7 1.81 -1.50 5.30; H8 2.68 -0.55 4.06; H9 2.47 -2.31 3.84; Si10 0.19 -2.08 2.22; H11 1.04 -1.31 0.52; H12 0.93 -3.35 2.18; H13 -1.29 -1.99 2.12; Si(s) -0.01 -2.03 -0.59; Cl(l) 1.85 -5.66 1.57; Cl(l) -2.30 0.82 1.51; Cl(l) -4.05 -1.66 1.47"}}, "notes": ["SiH3N(CH3)2* is bound differently on the clean face (N to 1 Si), so the two faces' values are of unlike states.", "On the clean face, the saddle's mode hardly changes the reacting Si–H distance, so it's mainly another motion, such as a turn, a slide or an approach to the slab.", "In RPBE the reactant lies above the free molecule at this structure, so barriers and rates from that state mean little there."], "notes_on_the_results": {"doubts": ["SiH3N(CH3)2*, with the layer, moves an atom of the slab by about 1.46 Å, so it doesn't simply lie on the face as that was cut.", "H*, with the layer, moves an atom of the slab by about 1.57 Å, so it doesn't simply lie on the face as that was cut.", "The top, with the layer, moves an atom of the slab by about 1.78 Å, so it doesn't simply lie on the face as that was cut."]}, "run_times": ["a search for a fragment's layers with the learned potential PET-MAD (126 atoms): 2,509 s on 16 vCPUs (AMD EPYC).", "anneals by molecular dynamics, and relaxations with a learned potential, and not DFT (118 atoms): 99 s on one shared H100.", "relaxations with a learned potential, and not DFT (118 atoms): 2 s on one shared H100.", "rev-vdW-DF2 relaxation of a slab in our DFT code, 5 runs (118 atoms): 76 to 197 s each on 16 vCPUs (AMD EPYC, Intel Xeon).", "rev-vdW-DF2 single point on a slab in our DFT code, with a search for lower electronic states, 4 runs (118 to 131 atoms): 38 to 479 s each on 16 vCPUs (AMD EPYC).", "a search for a fragment's poses with the learned potential PET-MAD (121 atoms): 1,353 s on 16 vCPUs (AMD EPYC).", "a search for a step's saddles with the learned potential PET-MAD, 3 runs (121 to 131 atoms): 1,899 to 3,163 s each on 16 vCPUs (AMD EPYC, Intel Xeon).", "a search for a fragment's poses among spectators with the learned potential PET-MAD (131 atoms): 957 s on 16 vCPUs (Intel Xeon).", "rev-vdW-DF2 search for a saddle and its ends in our DFT code, with the learned potential PET-MAD choosing the steps (131 atoms): 2,055 s on 16 vCPUs (Intel Xeon).", "r²SCAN+rVV10 single point on a slab in our DFT code, with a search for lower electronic states, 2 runs (118 to 131 atoms): 235 to 308 s each on 16 vCPUs (AMD EPYC, Intel Xeon).", "optB88-vdW single point on a slab in our DFT code, with a search for lower electronic states, 2 runs (118 to 131 atoms): 71 to 89 s each on 16 vCPUs (AMD EPYC, Intel Xeon).", "RPBE single point on a slab in our DFT code, with a search for lower electronic states, 2 runs (118 to 131 atoms): 54 to 58 s each on 16 vCPUs (AMD EPYC).", "rev-vdW-DF2 force constants of an adsorbate by finite differences in our DFT code, 3 runs (131 atoms): 387 to 1,088 s each on 16 vCPUs (AMD EPYC, Intel Xeon)."]}